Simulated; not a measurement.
{"formula": "MgScGaO4", "space_group": "Imma", "property": "elastic stiffness", "method": {"name": "r²SCAN, from the stresses under strains of about 1% with the atoms relaxed, at 0 K", "program": "dft", "known_error": "In our tests of r²SCAN on semiconductors and insulators without moments, the bulk modulus was typically 6% from the measured one (167 crystals), and the shear modulus 4%, mostly too high (57)."}, "notes": ["The constants are the independent ones, in Voigt's notation, with x along a and y in the plane of a and b.", "The first three moduli are a polycrystal's, as Hill's means of Reuss's and Voigt's bounds, and they give the sound speeds and the Debye temperature. The hydrostatic bulk modulus is a single crystal's, in the limit of zero pressure. The minimum conductivity is Cahill's estimate of what vibrations alone would carry in the same solid fully disordered, at high temperature, and isn't the crystal's.", "An elastically stable crystal can still have unstable vibrations.", "The remaining notes are on the crystal's structure and ground state.", "The gap in r²SCAN is typically 20 to 30% too narrow, by our tests."], "values": {"bulk_modulus_GPa": 180, "shear_modulus_GPa": 94.5, "young_modulus_GPa": 241, "poisson_ratio": 0.28, "elastically_stable": true, "elastic_constants_GPa": {"C11": 306, "C12": 94.8, "C13": 133, "C22": 333, "C23": 129, "C33": 273, "C44": 114, "C55": 108, "C66": 75.3}, "density_g_per_cm3": 4.42, "hydrostatic_bulk_modulus_GPa": 180, "bulk_modulus_bounds_GPa": [180, 181], "shear_modulus_bounds_GPa": [92.6, 96.5], "universal_anisotropy_index": 0.21, "bulk_over_shear_modulus": 1.91, "young_moduli_along_x_y_z_GPa": [238, 267, 190], "linear_compressibilities_along_x_y_z_per_TPa": [1.9, 1.72, 1.92], "longitudinal_sound_speed_km_per_s": 8.33, "transverse_sound_speed_km_per_s": 4.62, "mean_sound_speed_km_per_s": 5.15, "debye_temperature_K": 692, "minimum_lattice_thermal_conductivity_W_per_m_K": 2.0}, "structure": {"cell": {"a": 5.943, "b": 6.068, "c": 8.454}, "sites": [["Mg", "4c", 0.25, 0.25, 0.25], ["Sc", "4a", 0, 0, 0], ["Ga", "4e", 0, 0.25, 0.6293], ["O", "8h", 0, 0.007, 0.2468], ["O", "8i", 0.2435, 0.25, 0.0031]], "relaxed_in": "r²SCAN", "starting_structure": "a calculated one from the Alexandria database"}, "ground_state": {"method": "r²SCAN", "program": "dft", "energy_above_hull_meV_per_atom": 36, "magnetic_order": "none"}, "run_times": {"this_property": ["r²SCAN relaxation in a fixed cell for the elastic constants, 7 runs (14 atoms, 5×5×5 k-mesh): from 6 s (2 steps) to 14 s (4 steps) on 16 vCPUs (AMD EPYC), summing to 69 s."]}}